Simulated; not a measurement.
{"formula": "Mn2Co21B6", "space_group": "Fm-3m", "property": "relaxed structure and formation energy", "method": {"name": "r²SCAN", "program": "dft", "known_error": "On magnetic metals in our tests, it missed measured formation enthalpies by 0.08 eV per atom and volumes by 2% on average."}, "notes": ["A learned potential took the relaxation's first steps, and DFT finished it. No distortion of lower symmetry was looked for, except any that an order of spins or orbitals brings, so the crystal may be unstable against one.", "The hull is built from a list of measured and predicted phases of these elements, in the same method. Most of those were relaxed by a learned potential and then loosely by DFT, which in a few left the potential's cell as it was.", "In our tests the cohesive energies of 22 transition metals missed by 0.4 eV per atom on average, and a compound carries its elements' errors in proportion.", "The states at the Fermi level are averaged over about 0.1 eV.", "A label such as Co1 counts that element's sites, in the structure's order.", "Our list of phases has no other structure of this formula, so none was compared.", "r²SCAN puts the magnetic metals Cr, Fe and Co too low in energy beside many of their compounds, so one that has been made can seem unstable, most of all where that element is among its competing phases. In our tests, the formation energies of CoSb, Co₂P, Zr₂Co, HfCo₂, FeGe, FeSi and Cr₃Si lay about 0.1 to 0.2 eV per atom above measured ones, but those of Pt's alloys with Cr or Fe (CrPt₃, FePt, FePt₃ and Fe₃Pt) lay about as far below.", "r²SCAN can give a metal moments that are too large, or that the real one lacks, and can choose the wrong order."], "structure": {"cell": {"a": 10.414}, "sites": [["Mn", "8c", 0.25, 0.25, 0.25], ["Co", "4a", 0, 0, 0], ["Co", "32f", 0.3832, 0.3832, 0.3832], ["Co", "48h", 0, 0.1716, 0.1716], ["B", "24e", 0.2727, 0, 0]], "relaxed_in": "r²SCAN", "before_relaxation": {"source": "a calculated one from the Materials Project", "space_group": "Fm-3m", "cell": {"a": 10.387}, "sites": [["Mn", "8c", 0.25, 0.25, 0.25], ["Co", "4a", 0, 0, 0], ["Co", "32f", 0.3791, 0.3791, 0.3791], ["Co", "48h", 0, 0.169, 0.169], ["B", "24e", 0.2765, 0, 0]]}}, "values": {"formation_energy_eV_per_atom": -0.112, "energy_above_hull_meV_per_atom": 44, "cohesive_energy_eV_per_atom": 5.04, "band_gap_eV": 0.0, "states_at_fermi_level_per_eV_per_atom": 0.87, "unenhanced_sommerfeld_coefficient_mJ_per_K2_per_mol_of_atoms": 2.06, "density_g_per_cm3": 8.31, "volume_Å3_per_atom": 9.74, "magnetic_order": "ferromagnetic", "kind_of_order_is_decided_in_this_method": true, "net_moment_μB_per_formula_unit": 36.25, "dimensions_of_bonding": 3, "is_polar": false, "nearest_neighbours_Å": {"Co–B": 2.07, "Co–Co": 2.31, "Mn–Co": 2.4}, "neighbours": {"Mn": "16 Co (4 at 2.40 and 12 at 2.85 Å)", "Co1": "12 Co at 2.53 Å", "Co2": "3 B at 2.07 Å, 1 Mn at 2.40 Å and 9 Co (3 at 2.43 and 6 at 2.58 Å)", "Co3": "2 B at 2.07 Å (151° apart), 10 Co (1 at 2.31, 5 at 2.53 and 4 at 2.58 Å) and 2 Mn at 2.85 Å", "B": "8 Co at 2.07 Å [BCo₈ square antiprism]"}, "lowest_mixture_of_other_formulas": [{"formula": "Co", "share_of_atoms": 0.517}, {"formula": "CoB", "space_group": "Pnma", "share_of_atoms": 0.276, "formation_energy_eV_per_atom": -0.287, "structure_is_from": "the Materials Project"}, {"formula": "MnCoB", "space_group": "Pmma", "share_of_atoms": 0.207, "formation_energy_eV_per_atom": -0.376, "structure_is_from": "Alexandria"}], "energy_above_that_mixture_meV_per_atom": 44}, "notes_on_the_results": {"notes": ["The formation energy is relative to antiferromagnetic δ-Mn (lower in r²SCAN than its usual form), ferromagnetic fcc Co (lower in r²SCAN than its usual form) and α-rhombohedral B.", "The relaxed crystal is itself among the listed phases, one from the Materials Project, and the Materials Project or the COD lists a sample in its space group."]}, "run_times": {"relaxation_and_ground_state": ["The learned potential PET-OMat, first guess at the structure, which DFT may not use (29 atoms): 10 s on 4 vCPUs (Intel Xeon).", "r²SCAN single point (29 atoms, 4×4×4 k-mesh, spin-polarised): 2.4 min on 4 vCPUs (AMD EPYC).", "r²SCAN single point, 12 runs (29 atoms, spin-polarised): from 32 s to 8.0 min (both of those: 6×6×6 k-mesh, light settings) on 16 vCPUs, summing to 21 min.", "r²SCAN single point, 2 runs (spin-polarised, light settings): 17 min (58 atoms, 108 k-points) and 59 min (29 atoms, 6×6×6 k-mesh) on 32 vCPUs (AMD EPYC).", "r²SCAN relaxation, 3 runs (29 atoms, 5×5×5 k-mesh, spin-polarised): from 2.8 min (6 steps) to 6.6 min (7 steps) on 16 vCPUs, summing to 14 min.", "r²SCAN single point, with its SCF unconverged, 2 runs (spin-polarised, light settings): 19 min (58 atoms, 108 k-points) and 34 min (29 atoms, 6×6×6 k-mesh) on 16 vCPUs (AMD EPYC).", "r²SCAN single point with band energies (29 atoms, 7×7×7 k-mesh, bands at 47 k-points, spin-polarised): 1.9 min on 16 vCPUs (AMD EPYC).", "Together these used 64 vCPU-hours."]}}